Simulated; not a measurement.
{"formula": "C4H3N3", "space_group": "Pc", "property": "effective masses", "method": {"name": "r²SCAN+rVV10 without spin–orbit coupling or phonons, as the bare bands' conductivity masses, averaged over each edge's carriers at 300 K", "program": "The DFT code and BoltzTraP2 26.3.1"}, "notes": ["A carrier's mass is the harmonic mean over directions.", "The distance to the next band is the least at one k-point, among the states within 0.1 eV of the edge.", "Coordinates of k are in the reciprocal axes of the conventional cell.", "The remaining notes are on the crystal's structure and ground state.", "In a crystal of molecules, the gap in r²SCAN+rVV10 was typically 35 to 45% narrower than by G₀W₀ in our tests."], "structure": {"cell": {"a": 5.607, "b": 3.606, "c": 10.168, "beta": 97.26}, "sites": [["C", "2a", 0, 0.0751, 0], ["C", "2a", 0.3305, 0.1528, 0.4378], ["C", "2a", 0.3392, 0.1623, 0.5739], ["C", "2a", 0.5269, 0.3008, 0.6656], ["H", "2a", 0.056, 0.0358, 0.794], ["H", "2a", 0.4568, 0.2422, 0.3726], ["H", "2a", 0.8247, 0.2023, 0.9911], ["N", "2a", 0.1142, 0.0023, 0.3933], ["N", "2a", 0.1302, 0.018, 0.6119], ["N", "2a", 0.6808, 0.4162, 0.7414]], "relaxed_in": "r²SCAN+rVV10", "starting_structure": "a measured one from the Crystallography Open Database"}, "values": {"electron_mass_mₑ": 5.0, "electron_masses_by_direction_mₑ": {"at 8° from [101]": 3.1, "along b": 4.4, "at 25° from [10−1]": 19}, "electron_density_of_states_mass_mₑ": 7.5, "effective_density_of_conduction_states_at_300_K_per_cm3": 5.1e+20, "conduction_bottom_at": "Γ", "distance_to_the_next_conduction_band_eV": 0.0, "hole_mass_mₑ": 12, "hole_masses_by_direction_mₑ": {"along b": 6.3, "normal to the bc plane": 14, "along c": 37}, "hole_density_of_states_mass_mₑ": 13, "effective_density_of_valence_states_at_300_K_per_cm3": 1.2e+21, "valence_top_at": "near k = (0.5, 0.22, 0)", "distance_to_the_next_valence_band_eV": 0.0}, "ground_state": {"method": "r²SCAN+rVV10", "program": "dft", "energy_above_hull_meV_per_atom": 247, "magnetic_order": "none"}, "notes_on_the_results": {"notes": ["The remaining notes are on the crystal's structure and ground state.", "Its volume ends 5% smaller than in the measured structure from which it began. The calculation leaves out thermal and zero-point expansion."], "on_the_method": {"known_error": "We have no test on crystals of molecules or on bands as narrow as its electrons' and holes', whose masses depend strongly on the functional, and whose real carriers often hop as small polarons."}}, "run_times": {"this_property": ["r²SCAN+rVV10 single point with band energies, 5 runs (20 atoms, 48 k-points): from 7 s (bands at 295 k-points) to 14 s (bands at 320 k-points) on 16 vCPUs (AMD EPYC), summing to 53 s.", "BoltzTraP2, band interpolation and Boltzmann transport (20 atoms, 5 bands, 463 irreducible k-points): 7 s on 4 vCPUs (AMD EPYC).", "Together these used 15 vCPU-minutes."]}}